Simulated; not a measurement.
{"formula": "Li5SbO5", "space_group": "C2/m", "property": "infrared spectrum", "method": {"name": "r²SCAN, from the harmonic vibrations at Γ and the Born charges", "program": "dft", "known_error": "In our tests of r²SCAN on 200 measured infrared and Raman lines of 41 crystals, half of the frequencies were within 1.6% and nine in ten within 7%, soft ones worst, but no intensity was compared with a measurement."}, "notes": ["By symmetry, the optical modes are 8Ag + 4Bg, seen in Raman spectra alone; and 6Au + 12Bu, seen in infrared spectra alone.", "Only a few kinds of bond are examined in naming a mode's motion, so it may also stretch others.", "The lines are at their harmonic, transverse frequencies. Stability away from Γ wasn't calculated. Intensities are areas, averaged over directions and for a mole of the formula as it's written. A relative one has the largest as 100, and is null where symmetry forbids the line. Brackets give the direction of the field that is absorbed. Only the main shares of the kinetic energy are given.", "The values leave out spin–orbit coupling.", "The remaining notes are on the crystal's structure and ground state.", "The gap in r²SCAN is typically 20 to 30% too narrow, by our tests."], "values": {"infrared_active_lines": 18, "strongest_line_cm-1": 355, "its_intensity_km_per_mol": 1494, "total_intensity_km_per_mol": 6436, "highest_polar_longitudinal_frequency_cm-1": 817, "lines": [{"frequency_cm-1": 186, "symmetry": "Bu (⊥ b)", "relative_intensity": 20, "raman_active": false, "kinetic_energy": "O 62%, Li 38%"}, {"frequency_cm-1": 219, "symmetry": "Bu (⊥ b)", "relative_intensity": 15, "raman_active": false, "kinetic_energy": "O 66%, Li 27%", "motion": "stretches Li–O"}, {"frequency_cm-1": 234, "symmetry": "Au (∥ b)", "relative_intensity": 4, "raman_active": false, "kinetic_energy": "Li 42%, Sb 36%, O 22%"}, {"frequency_cm-1": 241, "symmetry": "Ag", "relative_intensity": null, "raman_active": true, "kinetic_energy": "O 95%"}, {"frequency_cm-1": 254, "symmetry": "Bu (⊥ b)", "relative_intensity": 18, "raman_active": false, "kinetic_energy": "Li 49%, O 41%"}, {"frequency_cm-1": 291, "symmetry": "Au (∥ b)", "relative_intensity": 0, "raman_active": false, "kinetic_energy": "O 91%"}, {"frequency_cm-1": 299, "symmetry": "Bu (⊥ b)", "relative_intensity": 0, "raman_active": false, "kinetic_energy": "Li 62%, O 19%, Sb 19%"}, {"frequency_cm-1": 317, "symmetry": "Bu (⊥ b)", "relative_intensity": 30, "raman_active": false, "kinetic_energy": "O 68%, Li 18%"}, {"frequency_cm-1": 322, "symmetry": "Au (∥ b)", "relative_intensity": 3, "raman_active": false, "kinetic_energy": "Li 91%"}, {"frequency_cm-1": 323, "symmetry": "Bg", "relative_intensity": null, "raman_active": true, "kinetic_energy": "O 93%"}, {"frequency_cm-1": 333, "symmetry": "Ag", "relative_intensity": null, "raman_active": true, "kinetic_energy": "Li 95%", "motion": "stretches Li–O"}, {"frequency_cm-1": 341, "symmetry": "Bu (⊥ b)", "relative_intensity": 37, "raman_active": false, "kinetic_energy": "Li 65%, O 34%", "motion": "stretches Li–O"}, {"frequency_cm-1": 355, "symmetry": "Au (∥ b)", "relative_intensity": 100, "raman_active": false, "kinetic_energy": "Li 51%, O 46%", "motion": "stretches Li–O"}, {"frequency_cm-1": 364, "symmetry": "Bg", "relative_intensity": null, "raman_active": true, "kinetic_energy": "O 97%"}, {"frequency_cm-1": 388, "symmetry": "Ag", "relative_intensity": null, "raman_active": true, "kinetic_energy": "Li 96%"}, {"frequency_cm-1": 397, "symmetry": "Bg", "relative_intensity": null, "raman_active": true, "kinetic_energy": "Li 92%", "motion": "stretches Li–O"}, {"frequency_cm-1": 401, "symmetry": "Au (∥ b)", "relative_intensity": 9, "raman_active": false, "kinetic_energy": "Li 93%", "motion": "stretches Li–O"}, {"frequency_cm-1": 419, "symmetry": "Ag", "relative_intensity": null, "raman_active": true, "kinetic_energy": "Li 99%", "motion": "stretches Li–O"}, {"frequency_cm-1": 446, "symmetry": "Ag", "relative_intensity": null, "raman_active": true, "kinetic_energy": "O 54%, Li 46%", "motion": "stretches Li–O"}, {"frequency_cm-1": 468, "symmetry": "Bu (⊥ b)", "relative_intensity": 32, "raman_active": false, "kinetic_energy": "Li 65%, O 28%", "motion": "stretches Li–O"}, {"frequency_cm-1": 485, "symmetry": "Bg", "relative_intensity": null, "raman_active": true, "kinetic_energy": "Li 97%", "motion": "stretches Li–O"}, {"frequency_cm-1": 485, "symmetry": "Bu (⊥ b)", "relative_intensity": 19, "raman_active": false, "kinetic_energy": "Li 84%"}, {"frequency_cm-1": 495, "symmetry": "Bu (⊥ b)", "relative_intensity": 6, "raman_active": false, "kinetic_energy": "Li 64%, O 21%, Sb 15%"}, {"frequency_cm-1": 503, "symmetry": "Ag", "relative_intensity": null, "raman_active": true, "kinetic_energy": "Li 50%, O 50%"}, {"frequency_cm-1": 561, "symmetry": "Bu (⊥ b)", "relative_intensity": 14, "raman_active": false, "kinetic_energy": "Li 91%", "motion": "stretches Li–O"}, {"frequency_cm-1": 574, "symmetry": "Ag", "relative_intensity": null, "raman_active": true, "kinetic_energy": "O 95%", "motion": "stretches Sb–O"}, {"frequency_cm-1": 614, "symmetry": "Bu (⊥ b)", "relative_intensity": 47, "raman_active": false, "kinetic_energy": "O 88%", "motion": "stretches Sb–O"}, {"frequency_cm-1": 661, "symmetry": "Bu (⊥ b)", "relative_intensity": 35, "raman_active": false, "kinetic_energy": "O 86%", "motion": "stretches Sb–O"}, {"frequency_cm-1": 698, "symmetry": "Au (∥ b)", "relative_intensity": 41, "raman_active": false, "kinetic_energy": "O 97%", "motion": "stretches Sb–O"}, {"frequency_cm-1": 699, "symmetry": "Ag", "relative_intensity": null, "raman_active": true, "kinetic_energy": "O 97%", "motion": "stretches Sb–O"}]}, "structure": {"cell": {"a": 9.676, "b": 4.006, "c": 5.794, "beta": 108.88}, "sites": [["Li", "2a", 0, 0, 0], ["Li", "4i", 0.2867, 0, 0.1555], ["Li", "4i", 0.3108, 0, 0.6401], ["Sb", "2c", 0, 0, 0.5], ["O", "2d", 0, 0.5, 0.5], ["O", "4i", 0.1446, 0, 0.3264], ["O", "4i", 0.1571, 0, 0.8174]], "relaxed_in": "r²SCAN", "starting_structure": "a measured one from the Crystallography Open Database"}, "ground_state": {"method": "r²SCAN", "program": "dft", "energy_above_hull_meV_per_atom": 0, "magnetic_order": "none"}, "notes_on_the_results": {"notes": ["The Born charges, as means over directions and each element's atoms, are 1.03 for Li, 4.42 for Sb and −1.91 for O. A line's dipole needn't follow from the mean Born charges, since their principal values run from 0.69 to 1.39 for Li and from −3.69 to −1.17 for O."]}, "run_times": {"this_property": ["r²SCAN DFPT Γ-point phonons, permittivity and Born charges with their ground state (11 atoms, 100 k-points, further k-points of its own for the field's response): 15 s on 16 vCPUs (AMD EPYC)."]}}